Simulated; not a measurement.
{"formula": "Zr2RuPtSb2", "space_group": "I-42d", "property": "Seebeck coefficient against doping and temperature", "of": {"carriers": "holes"}, "method": {"name": "Boltzmann equation at a constant relaxation time, on r²SCAN's bands with spin–orbit coupling", "program": "The DFT code and BoltzTraP2 26.3.1", "known_error": "In our only tests with gaps over 1 eV in r²SCAN, on three oxides and TiCoSb, whose gaps reach 2.2 eV, it fell short of all 14 measured coefficients, typically by a third."}, "notes": ["In an intermetallic compound of a transition metal, HSE06 can make the gap far too wide.", "Each mass is that of one parabolic band with as many holes and the same conductivity or Seebeck coefficient.", "The values without an axis are for grains of all orientations side by side.", "While one sign of carrier conducts, the coefficient depends on how the relaxation time changes with energy, and not on its length. The second set of values has scattering in proportion to the density of states, which in doped crystals missed measurements by more, nearly always falling short, and sometimes had the wrong sign.", "Doping only moves the Fermi level in the static crystal's bands, which is crude at 10²¹ per cm³. Phonon drag and polarons are left out, and whether the crystal can be so doped or so heated isn't calculated.", "The remaining notes are on the crystal's structure and ground state.", "The gap in r²SCAN is typically 20 to 30% too narrow, by our tests."], "caution": "Some of these results are doubtful; see the notes after them.", "structure": {"cell": {"a": 6.347, "c": 12.655}, "sites": [["Zr", "8d", 0.2464, 0.25, 0.125], ["Ru", "4a", 0, 0, 0], ["Pt", "4b", 0, 0, 0.5], ["Sb", "8d", 0.7597, 0.25, 0.125]], "relaxed_in": "r²SCAN", "starting_structure": "a calculated one from the Open Quantum Materials Database"}, "values": {"net_doping_per_cm3": [1e+18, 1e+19, 1e+20, 1e+21], "seebeck_coefficient_microvolt_per_K": {"300 K": [548, 354, 193, 107], "600 K": [720, 523, 333, 173], "900 K": [776, 594, 398, 213]}, "seebeck_coefficient_with_scattering_by_density_of_states_microvolt_per_K": {"300 K": [451, 256, 82, 11], "600 K": [581, 384, 194, 59], "900 K": [650, 469, 275, 112]}, "seebeck_coefficient_by_axis_microvolt_per_K": {"a": {"300 K": [555, 361, 201, 112], "600 K": [729, 531, 340, 176], "900 K": [778, 598, 402, 215]}, "c": {"300 K": [535, 340, 174, 93], "600 K": [699, 502, 312, 162], "900 K": [767, 582, 386, 207]}}, "conductivity_over_relaxation_time_1e18_per_ohm_m_s": {"300 K": [0.037, 0.36, 3.3, 23], "600 K": [0.025, 0.25, 2.4, 20], "900 K": [0.02, 0.19, 1.9, 18]}, "conductivity_over_relaxation_time_by_axis_1e18_per_ohm_m_s": {"a": {"300 K": [0.037, 0.37, 3.4, 26], "600 K": [0.027, 0.27, 2.6, 23], "900 K": [0.022, 0.22, 2.2, 20]}, "c": {"300 K": [0.036, 0.35, 3.0, 16], "600 K": [0.02, 0.2, 1.9, 15], "900 K": [0.015, 0.15, 1.4, 13]}}, "undoped_seebeck_coefficient_microvolt_per_K": {"600 K": 185, "900 K": 104}, "undoped_seebeck_coefficient_with_scattering_by_density_of_states_microvolt_per_K": {"600 K": 217, "900 K": 19}, "undoped_seebeck_coefficient_by_axis_microvolt_per_K": {"a": {"600 K": 118, "900 K": 67}, "c": {"600 K": 400, "900 K": 231}}, "undoped_conductivity_over_relaxation_time_1e18_per_ohm_m_s": {"600 K": 2.5e-05, "900 K": 0.0036}, "undoped_conductivity_over_relaxation_time_by_axis_1e18_per_ohm_m_s": {"a": {"600 K": 2.8e-05, "900 K": 0.0042}, "c": {"600 K": 1.8e-05, "900 K": 0.0024}}, "undoped_carriers_of_each_sign_per_cm3": {"600 K": 560000000000000.0, "900 K": 1e+17}, "fermi_level_below_the_valence_band_top_eV": {"300 K": [-0.09, -0.03, 0.04, 0.15], "600 K": [-0.27, -0.15, -0.03, 0.11], "900 K": [-0.49, -0.31, -0.13, 0.06]}, "conductivity_mass_in_electron_masses": {"300 K": [0.77, 0.78, 0.86, 1.2], "600 K": [1.1, 1.1, 1.2, 1.4], "900 K": [1.4, 1.4, 1.5, 1.6]}, "seebeck_mass_in_electron_masses": {"300 K": [1.5, 1.6, 1.9, 3.9], "600 K": [2.9, 2.9, 3.1, 3.8], "900 K": [3.4, 3.4, 3.4, 3.6]}, "highest_power_factor_over_relaxation_time_1e10_W_per_m_K2_s": {"300 K": 26, "600 K": 60, "900 K": 80}, "doping_at_that_power_factor_per_cm3": {"300 K": 1e+21, "600 K": 1e+21, "900 K": 1e+21}, "seebeck_coefficient_at_that_power_factor_microvolt_per_K": {"300 K": 107, "600 K": 173, "900 K": 213}, "gap_of_these_bands_eV": 1.32}, "ground_state": {"method": "r²SCAN", "program": "dft", "energy_above_hull_meV_per_atom": 0, "magnetic_order": "none"}, "notes_on_the_results": {"notes": ["The undoped crystal's own electrons and holes change the coefficient by 10 μV/K or more up to 10¹⁸ per cm³ at 900 K, and the second set's often at heavier doping and lower temperature too. Those values hang on the gap, and on giving electrons and holes the same relaxation time. HSE06 gives these bands a gap of 1.59 eV.", "The bands have a gap of 1.32 eV, against a gap of 1.43 eV without spin–orbit coupling.", "Within 0.3 eV of their top, the valence bands have maxima at Γ (one valley, shared by 2 bands), at the zone-boundary point k = (0.5, 0.5, 0) (2 valleys, 0.10 eV lower), at the zone-boundary point k = (0.5, 0.5, 0) (2 valleys, 0.13 eV lower), at the zone-boundary point k = (0.5, 0.5, 0) (2 valleys, 0.18 eV lower) and further off at other points. Here k is in the reciprocal axes of the conventional cell. Valleys with a barrier of under 15 meV between them count as one. Where two bands cross, the interpolation can make the crossing look like a valley.", "The sums count the calculated bands' states within 1.2 eV of the band edges, with BoltzTraP2's limit on the Fermi function's argument (fd._FD_XMAX) set to 60. For the second set, our script finds the mean squared velocity at each energy in bins of 0.005 meV, on up to eight randomly shifted k-meshes.", "BoltzTraP2 interpolated the bands from 146 k-points that symmetry leaves distinct, and misses further points near the edges by about 2 meV. As a check, the sums were repeated with those further points in the interpolation, with other random shifts. That changes the given tables of Seebeck coefficients and conductivities by 8% or less, with a coefficient's size taken as at least 86 μV/K and at most 500.", "The undoped values hang on the gap, and the coefficient above all on the assumption that electrons and holes have the same relaxation time. At 600 K they hold only for a perfect crystal, since a real one's defects can outnumber so few carriers. At 300 K so few carriers cross the gap that they aren't given.", "The highest power factor is sought among the dopings of 10¹⁷ to 10²¹ per cm³ that give the coefficient the carriers' own sign, and leave the Fermi level within 0.5 eV of the gap. At 300, 600 and 900 K it is still rising at one of those limits."]}, "run_times": {"this_property": ["r²SCAN+SOC single point with band energies, 3 runs (12 atoms, 36 k-points): from 21 s (bands at 20 k-points) to 60 s (bands at 93 k-points) on 16 vCPUs (AMD EPYC), summing to 1.9 min.", "BoltzTraP2, band interpolation and Boltzmann transport, 2 runs (12 atoms, 36 bands): 42 s (178 irreducible k-points) and 45 s (146 irreducible k-points) on 4 vCPUs (AMD EPYC).", "BoltzTraP2, band interpolation and search for valleys (12 atoms, 36 bands, 146 irreducible k-points): 3 s on 4 vCPUs (Intel Xeon).", "Together these used 37 vCPU-minutes."]}}